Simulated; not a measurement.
{"film": "amorphous Hf₂Si₂O₅N₂", "guest": "Os", "method": "Plane-wave PAW DFT in our DFT code, at Γ, in fixed periodic cells with one added atom of the guest. Many starts were proposed by a learned potential, and r²SCAN found every structure here, with a cutoff of 330 eV, coarse grids and a held total spin. Energies are single points at those structures, with a free spin and the program's search for lower electronic states, in r²SCAN, r²SCAN+rVV10 and PBEsol at 570 eV, and in HSE06 and DD-PBE0 at 510 eV. (The cutoffs are smooth, and the program's warnings quote their upper ends, 10% higher.) Another method may prefer another site, spin or path than r²SCAN's. DD-PBE0 is PBE0 with 1/ε∞ of exact exchange, here 0.27. A full shell with a wide gap was tested for a magnetic state only in r²SCAN. There is no spin–orbit coupling, and no thermal or zero-point term. A cell's highest filled and lowest empty Kohn–Sham levels are given where they lie at the guest, shifted for its images, which can put them outside the gap.", "cells": "The film is modelled by 6 periodic cells, with no surface, which were chosen from 12 for a low energy, a wide gap and few dangling bonds. First the learned potential PET-MAD-S 1.6 quenched them from the melt at a median rate of about 70 K/ps, with springs to keep hot anions from pairing. r²SCAN, in an earlier build of our DFT code, then aged each by keeping whichever of over 100 local disturbances lowered it, and r²SCAN+rVV10 relaxed it to zero stress. This record uses 2 of them.", "check_against_measurements": "We found no measured energy of solution or charge level to check these against. Ten ions' bonds in silica, two silicate glasses and As₂Se₃ were a mean of 3.7% from those in X-ray absorption, and mostly too long, which missed our mark of 3%. The measured ions have compensating charges nearby, which these lack, and six are in a glass of another composition.", "known_errors": "Cells scatter by a median 0.14 eV, and in 10 trials another seed's first search moved the stablest energy by a mean of 0.15 eV (each about 6% of a typical one), and at worst by 0.65 eV. In cells four times as large, 9 energies at charge +1 moved by a mean of 0.02 eV (about 1%), 16 at +2 by 0.10 eV (2%), and 10 at higher charges by 0.25 eV (5%), and at worst by 0.53 eV. About a tenth of charged sites have a potential that is centred away from the guest, and can be further off. VASP's r²SCAN, at the same structures, differed from 21 energies of solution by a mean of 0.04 eV (1.5%). A search twice as hard found a site over 0.1 eV lower for 16 of 81 charges, and ended that much higher for 3. Real films have rarer and deeper sites, and other defects, than a few small cells do, and their density may differ.", "film_alone": {"atoms_in_a_cell": {"Hf": 20, "N": 20, "O": 50, "Si": 20}, "density_g_per_cm3": 6.31, "r²SCAN_permittivity_at_Γ_as_a_median_of_three_cells": {"static": 11.9, "optical": 3.76}, "gap_at_Γ_eV": {"r²SCAN": 3.48, "r²SCAN+rVV10": 3.44, "PBEsol": 3.03, "HSE06": 4.38, "DD-PBE0": 5.3}}, "definitions": "An energy of solution is that of moving one atom from its own crystal (hcp Os, relaxed in each semilocal method on a dense mesh), or from the vacuum, to the lowest site found in a cell. Any electrons go to or from the middle of that method's gap. A real contact sets another Fermi level, and each eV higher adds the charge × 1 eV, so a negative energy needn't mean that the metal dissolves. A charge is the whole cell's, and needn't be the guest's oxidation state. Its images are corrected by Kumagai and Oba's scheme. Charges from −1 to +4 were tried. A learned potential relaxed over 100 starts in a cell, in its voids and its bonds, and at each charge r²SCAN relaxed the lowest few and some others. The guest replaces no atom, so a slow reaction with the film could end lower. A charge has values only if r²SCAN leaves no loose electron, hole or spin in the film in at least half of the cells, though the film's own bonds may take up or give a pair of electrons. A level under 0 or over the gap lies in a band. Two of the film's atoms count as bonded up to 0.33 Å over their covalent radii's sum, unless both are Si, Ge, B or P and they share two or more N, O or C neighbours. A bond is listed as broken or made only if their distance also changes by over 0.5 Å, and a metal's contacts with metals, Si or Ge aren't listed.", "stablest_charge_at_mid-gap": {"r²SCAN": "0", "r²SCAN+rVV10": "+1", "PBEsol": "0", "HSE06": "+1", "DD-PBE0": "+1"}, "its_mean_energy_of_solution_eV": {"from_its_crystal": {"r²SCAN": 3.7, "r²SCAN+rVV10": 3.63, "PBEsol": 3.52}, "from_the_free_atom": {"r²SCAN": -4.39, "r²SCAN+rVV10": -4.94, "PBEsol": -5.94, "HSE06": -3.95, "DD-PBE0": -3.9}}, "references'_moments_μB": {"the_free_atom": 4.0}, "mean_charge_levels_over_the_valence_edge_eV": {"r²SCAN": {"+4/+3": 0.54, "+3/+2": 0.97, "+2/+1": 1.21, "+1/0": 1.72, "0/−1": 2.59}, "r²SCAN+rVV10": {"+4/+3": 0.52, "+3/+2": 0.98, "+2/+1": 1.22, "+1/0": 1.72, "0/−1": 2.56}, "PBEsol": {"+4/+3": 0.49, "+3/+1": 1.0, "+1/0": 1.34, "0/−1": 2.59}, "HSE06": {"+4/+3": 1.0, "+3/+2": 1.63, "+2/+1": 1.88, "+1/0": 2.31, "0/−1": 3.3}, "DD-PBE0": {"+4/+3": 1.43, "+3/+2": 2.11, "+2/+1": 2.4, "+1/0": 2.81, "0/−1": 3.77}}, "methods_agree_on": {"the_stablest_charge": false, "the_sign_from_its_crystal": true, "the_sign_from_the_free_atom": true}, "by_charge": {"−1": {"mean_from_its_crystal_eV": {"r²SCAN": 4.55, "r²SCAN+rVV10": 4.47, "PBEsol": 4.59}, "mean_from_the_free_atom_eV": {"r²SCAN": -3.54, "r²SCAN+rVV10": -4.09, "PBEsol": -4.87, "HSE06": -2.72, "DD-PBE0": -2.62}, "r²SCAN_lowest_sites": {"cell 1": {"from_its_crystal_eV": 4.66, "the_same_in_VASP_6.6.1_eV": 4.59, "charge_correction_in_that_eV": 0.14, "film's_bonds_changed": {"broken": {"Hf–O": 2}, "made": {"Hf–O": 1, "Hf–N": 1}}, "neighbours_Å": "N 2.20, N 2.23, O 2.39, O 2.43, Hf 2.53, N 2.60, Hf 2.88", "guest's_Bader_charge_e": -0.17, "cell's_moment_μB": 1.0, "guest's_Hirshfeld_moment_μB": 0.85, "highest_filled_level": {"over_the_film's_valence_edge_eV": 1.5, "share_on_the_guest": 0.47}, "lowest_empty_level": {"over_the_film's_valence_edge_eV": 3.37, "share_on_the_guest": 0.62}, "atoms_within_3.6_Å_of_the_guest_xyz": "N 1.04 -1.60 1.09; N -1.37 1.43 -1.03; O 2.25 0.75 0.32; O -0.31 0.12 2.41; Hf -2.20 -0.63 -1.07; N -0.69 -2.16 -1.27; Si 2.55 -0.83 0.77; Hf 1.02 -1.35 -2.33; Hf 0.18 1.70 -2.34; O -1.77 2.25 1.50; Hf -2.49 0.16 2.24; Si -2.33 2.47 -0.11; O -0.07 0.09 -3.45; O -3.33 -0.69 0.68; O 2.13 2.32 -1.74"}, "cell 2": {"from_its_crystal_eV": 4.43, "charge_correction_in_that_eV": 0.17, "film's_bonds_changed": "none", "neighbours_Å": "N 2.02, N 2.15, O 2.35, Hf 2.49, Hf 2.59", "guest's_Bader_charge_e": -0.33, "cell's_moment_μB": 1.0, "guest's_Hirshfeld_moment_μB": 0.7, "highest_filled_level": {"over_the_film's_valence_edge_eV": 1.64, "share_on_the_guest": 0.52}, "lowest_empty_level": {"over_the_film's_valence_edge_eV": 3.0, "share_on_the_guest": 0.51}, "atoms_within_3.6_Å_of_the_guest_xyz": "N 1.67 -1.06 -0.36; N -1.39 0.77 -1.45; O -1.74 -1.10 1.14; Hf 0.22 2.31 -0.90; Hf 0.00 -0.65 -2.51; Hf 2.58 0.66 0.79; O -1.17 -2.06 -1.60; Si 1.85 -2.14 0.97; O 0.28 -2.82 1.13; Hf -2.79 -0.90 -0.88; Si -1.11 -2.42 1.94; O 1.92 2.67 0.46; N 2.41 -1.06 2.12; Si 2.90 -0.80 -1.59; Hf -2.04 0.37 2.78; N -0.89 3.41 0.52"}}}, "0": {"mean_from_its_crystal_eV": {"r²SCAN": 3.7, "r²SCAN+rVV10": 3.63, "PBEsol": 3.52}, "mean_from_the_free_atom_eV": {"r²SCAN": -4.39, "r²SCAN+rVV10": -4.93, "PBEsol": -5.94, "HSE06": -3.83, "DD-PBE0": -3.74}, "r²SCAN_lowest_sites": {"cell 1": {"from_its_crystal_eV": 3.91, "the_same_in_VASP_6.6.1_eV": 3.86, "film's_bonds_changed": {"broken": {"Hf–O": 3}, "made": {"Hf–O": 2, "Hf–N": 1}}, "neighbours_Å": "N 2.12, N 2.16, O 2.27, N 2.28, Hf 2.61, Hf 2.62, O 2.66", "guest's_Bader_charge_e": 0.16, "cell's_moment_μB": 0, "highest_filled_level": {"over_the_film's_valence_edge_eV": 1.05, "share_on_the_guest": 0.55}, "lowest_empty_level": {"over_the_film's_valence_edge_eV": 3.41, "share_on_the_guest": 0.28}, "atoms_within_3.6_Å_of_the_guest_xyz": "N 0.93 -1.42 1.28; N -0.87 -1.70 -1.01; O 1.94 1.03 0.59; N -1.33 1.65 -0.85; Hf -2.42 -0.23 -0.93; Hf 0.95 -1.13 -2.17; O -0.49 0.31 2.59; Si 2.41 -0.59 0.99; Hf 0.17 1.84 -2.29; O -0.31 0.20 -3.28; O 3.10 -1.44 -0.29; Hf 0.28 -3.37 0.58; O -3.35 -0.32 0.91; O 2.21 0.37 -2.69; O -1.87 2.48 1.67; Si -2.36 2.70 0.04"}, "cell 2": {"from_its_crystal_eV": 3.49, "film's_bonds_changed": {"broken": {"Hf–N": 2, "Hf–O": 4, "Si–O": 1}, "made": {"Hf–N": 1, "Hf–O": 3, "Si–O": 1}}, "neighbours_Å": "N 2.03, O 2.06, O 2.13, O 2.18, Hf 2.72", "guest's_Bader_charge_e": 0.24, "cell's_moment_μB": 0, "highest_filled_level": {"over_the_film's_valence_edge_eV": 1.58, "share_on_the_guest": 0.52}, "atoms_within_3.6_Å_of_the_guest_xyz": "N 1.45 -0.16 -1.41; O -1.17 -0.57 -1.60; O 1.28 0.26 1.68; O -1.54 -0.20 1.53; Hf -1.80 1.81 0.95; Hf -1.04 -2.45 -0.88; O -0.20 -2.54 1.19; Hf -0.99 1.29 -2.35; Hf 2.12 1.64 -1.01; Si 0.98 1.87 1.96; Hf -0.09 -1.02 2.80; N 1.16 2.80 0.56; N -0.52 2.05 2.68; O 0.77 2.64 -2.09; O 0.76 -3.02 -1.52; N -1.79 2.81 -1.05"}}}, "+1": {"mean_from_its_crystal_eV": {"r²SCAN": 3.72, "r²SCAN+rVV10": 3.63, "PBEsol": 3.69}, "mean_from_the_free_atom_eV": {"r²SCAN": -4.37, "r²SCAN+rVV10": -4.94, "PBEsol": -5.77, "HSE06": -3.95, "DD-PBE0": -3.9}, "r²SCAN_lowest_sites": {"cell 1": {"from_its_crystal_eV": 4.16, "the_same_in_VASP_6.6.1_eV": 4.13, "charge_correction_in_that_eV": 0.12, "film's_bonds_changed": {"broken": {"Hf–N": 1, "Hf–O": 1}, "made": {"Hf–N": 1, "Hf–O": 1}}, "neighbours_Å": "O 2.00, N 2.05, O 2.08, O 2.15, Hf 2.62", "guest's_Bader_charge_e": 0.69, "cell's_moment_μB": 1.0, "guest's_Hirshfeld_moment_μB": 0.81, "highest_filled_level": {"over_the_film's_valence_edge_eV": 1.28, "share_on_the_guest": 0.66}, "lowest_empty_level": {"over_the_film's_valence_edge_eV": 2.38, "share_on_the_guest": 0.65}, "atoms_within_3.6_Å_of_the_guest_xyz": "O -1.84 -0.36 0.70; N -0.63 -0.49 -1.89; O 1.67 1.19 -0.38; O 0.74 0.60 1.92; Hf 0.22 2.58 0.38; Hf 2.62 -0.17 0.97; Si -2.71 1.04 0.90; O 0.63 -3.01 0.07; O -1.68 2.21 1.50; Hf -0.26 -2.65 -1.69; O -0.73 2.80 -1.30; O -2.03 -2.41 -0.75; Hf -2.93 -0.66 -1.45; O 3.03 -1.30 -0.58; Si 0.25 -0.10 3.35; Si 0.22 -0.38 -3.42; N 2.23 -2.04 1.86"}, "cell 2": {"from_its_crystal_eV": 3.27, "charge_correction_in_that_eV": 0.06, "film's_bonds_changed": {"broken": {"Hf–N": 3, "Hf–O": 5, "Si–O": 1}, "made": {"Hf–N": 1, "Hf–O": 4, "Si–O": 1}}, "neighbours_Å": "N 1.97, O 2.00, O 2.10, O 2.14", "guest's_Bader_charge_e": 0.56, "cell's_moment_μB": 1.0, "guest's_Hirshfeld_moment_μB": 0.69, "highest_filled_level": {"over_the_film's_valence_edge_eV": 0.77, "share_on_the_guest": 0.47}, "lowest_empty_level": {"over_the_film's_valence_edge_eV": 2.07, "share_on_the_guest": 0.5}, "atoms_within_3.6_Å_of_the_guest_xyz": "N 1.54 -0.17 -1.21; O -1.19 -0.49 -1.53; O 1.15 0.30 1.73; O -1.52 -0.14 1.51; O -0.30 -2.49 1.21; Hf -1.18 -2.42 -0.84; Hf 2.06 1.72 -0.96; Hf -1.88 1.88 1.04; Hf -1.08 1.38 -2.32; Si 0.90 1.92 2.04; Hf -0.14 -1.02 2.91; N 1.06 2.84 0.62; O 0.63 -2.95 -1.48; O 0.69 2.69 -2.04; N -0.60 2.11 2.74; N -1.85 2.84 -0.96"}}}, "+2": {"mean_from_its_crystal_eV": {"r²SCAN": 4.25, "r²SCAN+rVV10": 4.13, "PBEsol": 4.24}, "mean_from_the_free_atom_eV": {"r²SCAN": -3.84, "r²SCAN+rVV10": -4.43, "PBEsol": -5.22, "HSE06": -3.64, "DD-PBE0": -3.65}, "r²SCAN_lowest_sites": {"cell 1": {"from_its_crystal_eV": 4.66, "the_same_in_VASP_6.6.1_eV": 4.62, "charge_correction_in_that_eV": 0.52, "film's_bonds_changed": {"broken": {"Hf–N": 1, "Hf–O": 1}, "made": {"Hf–N": 1, "Hf–O": 1}}, "neighbours_Å": "O 1.95, N 1.99, O 2.05, O 2.13, Hf 2.68", "guest's_Bader_charge_e": 1.05, "cell's_moment_μB": 2.0, "guest's_Hirshfeld_moment_μB": 1.51, "highest_filled_level": {"over_the_film's_valence_edge_eV": 0.08, "share_on_the_guest": 0.53}, "lowest_empty_level": {"over_the_film's_valence_edge_eV": 1.41, "share_on_the_guest": 0.66}, "atoms_within_3.6_Å_of_the_guest_xyz": "O -1.73 -0.37 0.82; N -0.54 -0.48 -1.85; O 1.67 1.11 -0.41; O 0.78 0.61 1.89; Hf 0.35 2.62 0.43; Hf 2.72 -0.19 0.99; Si -2.63 1.03 0.94; O -0.63 2.70 -1.25; O 0.69 -3.03 0.11; O -1.60 2.22 1.52; Hf -0.19 -2.68 -1.66; O -1.97 -2.38 -0.73; Si 0.29 -0.09 3.35; Hf -2.96 -0.70 -1.46; O 3.09 -1.32 -0.56; Si 0.31 -0.40 -3.41; N -3.27 1.25 -0.63; N 2.29 -2.03 1.88"}, "cell 2": {"from_its_crystal_eV": 3.84, "charge_correction_in_that_eV": 0.39, "film's_bonds_changed": {"broken": {"Hf–O": 1, "Si–O": 1}, "made": {"Si–O": 1}}, "neighbours_Å": "O 2.03, O 2.07, O 2.09, N 2.15, O 2.17, O 2.21, Hf 2.55", "guest's_Bader_charge_e": 1.23, "cell's_moment_μB": 0, "highest_filled_level": {"over_the_film's_valence_edge_eV": 0.8, "share_on_the_guest": 0.66}, "atoms_within_3.6_Å_of_the_guest_xyz": "O -0.38 -0.57 1.91; O -0.96 -1.79 -0.38; O -1.94 0.78 0.00; N 1.29 1.71 0.20; O 1.77 -1.05 0.70; O 0.01 0.61 -2.12; Hf 0.99 0.92 2.17; Hf -1.56 1.93 -1.64; Si 1.28 -0.05 -2.90; Si 2.72 1.46 -0.75; Hf 0.68 -2.29 2.24; O 1.13 -1.66 -2.62; Si -3.09 0.50 1.12; Hf 0.33 -3.14 -1.35; N 2.71 0.55 -2.22; O -0.15 2.45 2.57"}}}, "+3": {"mean_from_its_crystal_eV": {"r²SCAN": 5.01, "r²SCAN+rVV10": 4.87, "PBEsol": 4.71}, "mean_from_the_free_atom_eV": {"r²SCAN": -3.07, "r²SCAN+rVV10": -3.69, "PBEsol": -4.75, "HSE06": -3.08, "DD-PBE0": -3.11}, "r²SCAN_lowest_sites": {"cell 1": {"from_its_crystal_eV": 5.35, "the_same_in_VASP_6.6.1_eV": 5.26, "charge_correction_in_that_eV": 0.92, "film's_bonds_changed": {"broken": {"Hf–O": 6, "Hf–N": 1, "Si–N": 1, "Si–O": 2}, "made": {"Hf–O": 8, "Hf–N": 2, "Si–N": 1, "Si–O": 2}}, "neighbours_Å": "N 1.98, O 2.09, N 2.11, O 2.14, N 2.16, N 2.19, Hf 2.69", "guest's_Bader_charge_e": 1.26, "cell's_moment_μB": 1.0, "guest's_Hirshfeld_moment_μB": 0.58, "highest_filled_level": {"over_the_film's_valence_edge_eV": 0.2, "share_on_the_guest": 0.42}, "lowest_empty_level": {"over_the_film's_valence_edge_eV": 1.31, "share_on_the_guest": 0.46}, "atoms_within_3.6_Å_of_the_guest_xyz": "N 0.48 -1.63 1.02; O -2.07 -0.02 0.28; N 1.93 0.27 -0.81; O -0.16 1.09 1.84; N -0.04 -1.28 -1.74; N -0.68 1.96 -0.71; Hf -1.11 0.59 -2.38; Si 1.69 -1.05 -1.89; Hf 1.78 1.60 1.37; Hf -2.07 1.96 0.93; Hf 0.47 -0.80 2.90; Si 0.48 2.97 -1.54; Si -0.54 -2.98 -1.69; Si 3.01 1.58 -0.94; O 2.26 0.31 2.75; Hf -2.82 -1.19 1.88"}, "cell 2": {"from_its_crystal_eV": 4.68, "charge_correction_in_that_eV": 1.03, "film's_bonds_changed": {"broken": {"Hf–O": 1, "Si–O": 1}, "made": {"Si–O": 1}}, "neighbours_Å": "O 2.02, O 2.02, O 2.04, O 2.11, N 2.12, O 2.19, Hf 2.61", "guest's_Bader_charge_e": 1.6, "cell's_moment_μB": 1.0, "guest's_Hirshfeld_moment_μB": 0.77, "highest_filled_level": {"over_the_film's_valence_edge_eV": -0.21, "share_on_the_guest": 0.63}, "lowest_empty_level": {"over_the_film's_valence_edge_eV": 0.76, "share_on_the_guest": 0.66}, "atoms_within_3.6_Å_of_the_guest_xyz": "O -0.36 -0.54 1.91; O -0.87 -1.78 -0.38; O -1.87 0.82 -0.04; O 1.73 -1.01 0.64; N 1.26 1.69 0.19; O -0.01 0.60 -2.10; Hf 1.03 0.92 2.21; Hf -1.60 1.98 -1.74; Si 1.26 -0.06 -2.91; Si 2.72 1.44 -0.77; Hf 0.68 -2.31 2.21; Si -3.05 0.53 1.09; O 1.10 -1.67 -2.62; Hf 0.36 -3.20 -1.39; N 2.70 0.54 -2.24; O -0.11 2.46 2.57"}}}, "+4": {"mean_from_its_crystal_eV": {"r²SCAN": 6.21, "r²SCAN+rVV10": 6.07, "PBEsol": 5.74}, "mean_from_the_free_atom_eV": {"r²SCAN": -1.87, "r²SCAN+rVV10": -2.5, "PBEsol": -3.73, "HSE06": -1.89, "DD-PBE0": -1.89}, "r²SCAN_lowest_sites": {"cell 1": {"from_its_crystal_eV": 6.74, "the_same_in_VASP_6.6.1_eV": 6.67, "charge_correction_in_that_eV": 1.75, "film's_bonds_changed": {"broken": {"Hf–O": 6, "Hf–N": 1, "Si–N": 1, "Si–O": 2}, "made": {"Hf–O": 9, "Hf–N": 2, "Si–N": 1, "Si–O": 2}}, "neighbours_Å": "N 1.87, N 2.03, O 2.06, O 2.15, N 2.15, N 2.26, Hf 2.75", "guest's_Bader_charge_e": 1.46, "cell's_moment_μB": 0, "highest_filled_level": {"over_the_film's_valence_edge_eV": -0.59, "share_on_the_guest": 0.38}, "lowest_empty_level": {"over_the_film's_valence_edge_eV": 0.63, "share_on_the_guest": 0.42}, "atoms_within_3.6_Å_of_the_guest_xyz": "N 0.38 -1.55 0.97; N 1.78 0.36 -0.90; O -2.04 0.05 0.23; O -0.20 1.11 1.83; N -0.09 -1.23 -1.77; N -0.72 2.02 -0.69; Si 1.63 -1.00 -1.96; Hf -1.18 0.67 -2.39; Hf 1.72 1.71 1.42; Hf 0.38 -0.75 2.92; Hf -2.13 2.05 0.91; Si 0.42 3.05 -1.54; Si -0.58 -2.93 -1.72; Si 2.92 1.66 -0.94; O 2.19 0.37 2.74"}, "cell 2": {"from_its_crystal_eV": 5.69, "charge_correction_in_that_eV": 1.74, "film's_bonds_changed": {"broken": {"Hf–N": 1, "Hf–O": 3, "Si–N": 2}, "made": {"Hf–O": 1, "Si–O": 2}}, "neighbours_Å": "N 1.66, N 2.01, O 2.26, N 2.35, O 2.52, Si 2.56", "guest's_Bader_charge_e": 1.2, "cell's_moment_μB": 0, "highest_filled_level": {"over_the_film's_valence_edge_eV": -0.18, "share_on_the_guest": 0.67}, "lowest_empty_level": {"over_the_film's_valence_edge_eV": 1.89, "share_on_the_guest": 0.46}, "atoms_within_3.6_Å_of_the_guest_xyz": "N -0.99 -1.04 -0.84; N 1.74 -0.89 0.50; O -1.53 1.63 0.33; N 1.26 1.95 0.34; O 0.32 0.36 2.48; Si -0.61 -0.99 2.28; Si 1.24 1.65 2.06; O -2.20 -0.95 1.68; Si 3.07 -0.57 -0.49; Si 1.58 -2.51 1.14; N 0.15 -2.48 2.08; Hf -0.31 3.45 0.26; Si 2.63 2.32 -0.60; Hf -2.40 -2.61 0.31; O 3.22 0.92 -1.22"}}}}, "run_times": ["relaxations with a learned potential, and not DFT, 24 runs (111 atoms): 6 to 29 s each on one shared H100.", "relaxations at each charge, in r²SCAN at the searches' cutoff, in our DFT code, 2 runs (111 atoms): 432 to 437 s each on one H100.", "single points in r²SCAN, then r²SCAN+rVV10, then PBEsol, with the search for lower states, in our DFT code, 14 runs (110 to 111 atoms): 100 to 912 s each on 8 vCPUs (AMD EPYC, AMD EPYC 9755).", "single points in HSE06, then DD-PBE0, with the search for lower states, in our DFT code, 2 runs (110 atoms): 17 to 23 s each on one H200.", "relaxations of the film with the guest taken out, in r²SCAN at the searches' cutoff, in our DFT code, 2 runs (110 atoms): 1,446 to 1,514 s each on 4 vCPUs (AMD EPYC 9755).", "single points in r²SCAN, with the search for lower states, in our DFT code, 2 runs (110 atoms): 375 to 508 s each on 8 vCPUs (AMD EPYC 9755).", "single points in HSE06, then DD-PBE0, with the search for lower states, in our DFT code, 12 runs (111 atoms): 31 to 75 s each on one H100.", "relaxations at each charge, in r²SCAN at the searches' cutoff, in our DFT code (111 atoms): 2,696 s on 4 vCPUs (AMD EPYC 9755).", "the free atom in r²SCAN, in our DFT code (1 atoms): 30 s on 8 vCPUs (AMD EPYC).", "the free atom in r²SCAN+rVV10, in our DFT code (1 atoms): 38 s on 8 vCPUs (AMD EPYC).", "the free atom in PBEsol, in our DFT code (1 atoms): 22 s on 8 vCPUs (AMD EPYC).", "the free atom in HSE06, in our DFT code (1 atoms): 49 s on 8 vCPUs (AMD EPYC).", "the free atom in DD-PBE0, in our DFT code (1 atoms): 115 s on 8 vCPUs (AMD EPYC 9755).", "the guest's own crystal, relaxed in r²SCAN, in our DFT code (2 atoms): 19 s on 8 vCPUs (AMD EPYC).", "the guest's own crystal, relaxed in r²SCAN+rVV10, in our DFT code (2 atoms): 22 s on 8 vCPUs (AMD EPYC).", "the guest's own crystal, relaxed in PBEsol, in our DFT code (2 atoms): 13 s on 8 vCPUs (AMD EPYC)."]}